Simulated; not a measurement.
{"formula": "Fe2C2N3H3F5", "space_group": "C2/c", "property": "electronic permittivity and Born charges", "method": {"name": "HSE06 perturbation theory, with the ions held, on the structure from r²SCAN, in its magnetic order", "program": "dft", "known_error": "In our tests of HSE06 on 15 magnetic insulators, beside four in which it gave no value or didn't finish, the electronic permittivity was typically 6% from the measured one, and no crystal's mean error was much over 10%, except in two compounds of Eu, whose values were 20 and 51% too high, but no tested crystal was molecular or hydrogen-bonded."}, "notes": ["HSE06, or a U, can also open a gap in a crystal that is really a metal, and an insulator's response then doesn't apply to it.", "The indices and the reflectance, at normal incidence, hold well below the gap and above the vibrations, and the polarisability is by Clausius and Mossotti's relation. A single permittivity is a mean over directions, and the single index and the reflectance follow from the mean electronic permittivity. The principal indices are listed lowest first, and the birefringence is their spread.", "Tensors have x along a and y in the plane of a and b, and a Born tensor is that of the atom at its site's listed position, with a row for each direction of the field. An element's sites are numbered in the structure's order.", "The structure's stability wasn't tested in HSE06.", "The remaining notes are on the crystal's structure and ground state.", "Without a U, r²SCAN can turn an insulating oxide or halide with moments into a metal.", "r²SCAN can give a metal moments that are too large, or that the real one lacks, and can choose the wrong order."], "caution": "Some of these results are doubtful; see the notes after them.", "values": {"electronic_permittivity": 8.24, "refractive_index": 2.87, "principal_refractive_indices": [1.546, 3.07, 3.591], "birefringence": 2.045, "reflectance_below_the_gap": 0.233, "electronic_polarisability_Å3_per_formula_unit": 27.1, "electronic_permittivity_tensor": [[2.89, 0, 2.24], [0, 9.43, 0], [2.24, 0, 12.4]], "born_charges_e": [{"site": "Fe1", "mean": 4.9, "tensor": [[3.8, -0.24, 0.5], [-1.01, 5.24, -1.87], [1.44, -2.46, 5.65]]}, {"site": "Fe2", "mean": 1.21, "tensor": [[2.53, -0.09, -0.55], [0.3, 1.66, -2.37], [0.2, -1.32, -0.57]]}, {"site": "C", "mean": 0.36, "tensor": [[0.22, 0.17, 0.06], [0.23, 0.61, 0.21], [0.05, 0.16, 0.25]]}, {"site": "N1", "mean": -0.59, "tensor": [[-0.34, 0, -0.15], [0, -1.1, 0], [-0.14, 0, -0.34]]}, {"site": "N2", "mean": -0.38, "tensor": [[-0.39, 0.02, 0], [0.25, -0.6, 0.33], [-0.01, 0.14, -0.16]]}, {"site": "H1", "mean": 0.6, "tensor": [[0.32, 0, -0.1], [0, 1.21, 0], [-0.07, 0, 0.28]]}, {"site": "H2", "mean": 0.2, "tensor": [[0.24, 0.01, 0], [0, 0.12, -0.03], [0.01, 0, 0.25]]}, {"site": "F1", "mean": -1.32, "tensor": [[-1.24, 0, 0.57], [0, -1.21, 0], [0.62, 0, -1.5]]}, {"site": "F2", "mean": -1.22, "tensor": [[-1.01, -0.23, -0.09], [-0.81, -1.54, -0.29], [-0.97, -0.95, -1.1]]}, {"site": "F3", "mean": -1.36, "tensor": [[-1.6, -0.63, -0.1], [-0.64, -1.5, 0.07], [-0.1, 0.19, -0.99]]}]}, "structure": {"cell": {"a": 11.699, "b": 9.462, "c": 7.479, "beta": 129.09}, "sites": [["Fe", "4a", 0, 0, 0], ["Fe", "4c", 0.25, 0.25, 0], ["C", "8f", 0.1177, 0.4552, 0.3818], ["N", "4e", 0, 0.3695, 0.25], ["N", "8f", 0.0755, 0.4122, 0.8345], ["H", "4e", 0, 0.2613, 0.25], ["H", "8f", 0.2294, 0.4193, 0.5071], ["F", "4e", 0, 0.076, 0.25], ["F", "8f", 0.1503, 0.139, 0.7091], ["F", "8f", 0.1522, 0.1386, 0.0878]], "relaxed_in": "r²SCAN", "starting_structure": "a measured one from the Crystallography Open Database"}, "ground_state": {"method": "r²SCAN", "program": "dft", "energy_above_hull_meV_per_atom": 98, "magnetic_order": "antiferromagnetic"}, "notes_on_the_results": {"notes": ["Those differ slightly, which adds to the error of any difference between the runs, and can by itself fail a check.", "For one entry of the Born tensor of the site Fe2, r²SCAN+U, on its own structure, gives 2.02 e and HSE06 gives −0.57 e. So large a difference is rare in our runs, and either calculation's Born charges may be far off, as may any figure that rests on them.", "The field's first k-mesh was too coarse, so HSE06's response is from a finer one.", "The crystal has no gap in r²SCAN, and a separate run found one of 0.51 eV in HSE06.", "Where the gap without exact exchange is narrow or closed, as it is here, HSE06's electronic permittivity can be far off.", "The remaining notes are on the crystal's structure and ground state.", "The crystal's relaxation began in space group Imma with 30 atoms in the primitive cell, and didn't keep that symmetry.", "The ground state's Fermi level lies about 0.3 eV above a gap of about 1.5 eV, with 2 electrons between them for every 30 atoms."]}, "run_times": {"this_property": ["HSE06 single point (30 atoms, 3×3×3 k-mesh, spin-polarised): 63 s on 16 vCPUs (AMD EPYC).", "HSE06 DFPT permittivity and Born charges with their ground state (30 atoms, 3×3×3 k-mesh, spin-polarised): 59 min on 32 vCPUs (AMD EPYC).", "PBEsol+U single point, 3 runs (30 atoms, spin-polarised): from 9 s (3×3×3 k-mesh) to 29 s (120 k-points) on 16 vCPUs (AMD EPYC), summing to 49 s.", "PBEsol+U search for the lowest filling of the orbitals (30 atoms, 2×2×2 k-mesh, spin-polarised, light settings): 81 s on 4 vCPUs (AMD EPYC).", "PBEsol+U single point with band energies, 3 runs (30 atoms, 120 k-points, spin-polarised): from 27 s (bands at 60 k-points) to 49 s (bands at 232 k-points) on 16 vCPUs (AMD EPYC), summing to 1.8 min.", "HSE06 DFPT permittivity and Born charges with their ground state (30 atoms, 96 k-points, further k-points of its own for the field's response, spin-polarised): 4.2 h on 32 vCPUs (Intel Xeon).", "Together these used 167 vCPU-hours."]}}